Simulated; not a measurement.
{"formula": "MgZnO2", "space_group": "Pmc2_1", "property": "phonon-limited carrier mobility", "of": {"carriers": "electrons"}, "method": {"name": "Iterated Boltzmann equation with all phonons and electron–phonon matrix elements in PBEsol at the structure given, dipoles and quadrupoles included, on bands that our own script fitted to HSE06's, without spin–orbit coupling", "program": "ABINIT 10.8.3, and our DFT code for HSE06's bands", "known_error": "It leaves out defects, dopants, polarons and two-phonon scattering, and in our tests ten mobilities of crystals without oxygen came out 0.7 to 3.2 times those measured, and those of KTaO₃'s and anatase's electrons, which lie in bands of d states, five and eight times. Those tests didn't give the force constants the widened gap's screening."}, "notes": ["The mobility is the ordered model's. Order can split the bands' edges, and scattering by disorder is left out, so the disordered alloy's may be several times lower.", "The conductivity mass is the harmonic mean over three axes.", "The permittivities are PBEsol's, with its gap widened by 1.76 eV, as much as HSE06 widens it between PBEsol's edges. 1/ε∞ − 1/ε₀, together with the polar phonons' energy, sets how strongly those of long wavelength scatter. The polar phonons that scatter most may lie below the highest. At shorter wavelengths the scattering keeps more of PBEsol's own screening.", "Values without an axis are means over directions.", "The acoustic phonons' share is that of the resistivity's mean over directions, on the coarser mesh of wavevectors.", "The remaining notes are on the crystal's structure and ground state.", "The gap in r²SCAN is typically 20 to 30% too narrow, by our tests."], "values": {"drift_mobility_300K_cm2_per_V_s": 180, "drift_mobility_by_axis_300K_cm2_per_V_s": {"a": 200, "b": 200, "c": 140}, "weighted_mobility_300K_cm2_per_V_s": 32, "diffusion_coefficient_300K_cm2_per_s": 4.7, "momentum_relaxation_time_300K_fs": 34, "acoustic_branches_share_of_resistance_to_nearest_5_percent": 35, "conductivity_mass_300K_in_electron_masses": 0.33, "conductivity_mass_by_axis_300K_in_electron_masses": {"a": 0.32, "b": 0.34, "c": 0.33}, "density_of_states_mass_of_all_valleys_300K_in_electron_masses": 0.32, "effective_density_of_states_300K_1e19_per_cm3": 0.45, "modelled_seebeck_coefficient_at_1e18_per_cm3_300K_microvolt_per_K": -310, "modelled_highest_power_factor_300K_microwatt_per_cm_K2": 4.3, "electronic_permittivity": 3.2, "static_permittivity": 7.1, "highest_phonon_energy_meV": 83}, "structure": {"cell": {"a": 3.265, "b": 5.614, "c": 5.153}, "sites": [["Mg", "2a", 0, 0.1706, 0], ["Zn", "2b", 0.5, 0.3329, 0.5002], ["O", "2a", 0, 0.1638, 0.6163], ["O", "2b", 0.5, 0.3324, 0.1146]], "relaxed_in": "r²SCAN", "starting_structure": "an ordered model of a disordered alloy, made by putting other elements into a structure from the Materials Project or the Crystallography Open Database and relaxing it with the learned potential PET-OMat"}, "ground_state": {"method": "r²SCAN", "program": "our DFT code", "energy_above_hull_meV_per_atom": 51, "magnetic_order": "none"}, "notes_on_the_results": {"notes": ["The electrons lie in one valley at Γ.", "The long-range part of PBEsol's force constants is given the same widened gap's screening, by our own script. That is approximate, since its reach in wavevector (0.25 Å⁻¹) is our own choice. It stiffens the polar phonons further from Γ than their fields are strengthened, which can leave the mobility a little too high.", "The Seebeck coefficient and the power factor are from a model with these carriers alone, in which the conductivity is a power of the energy, fitted to the Boltzmann equation's solution. The power factor is the highest within the doping that the model covers, at about 6 × 10¹⁸ per cm³. The model leaves out scattering by dopants, screening by their carriers, and phonon drag. In our tests on 19 samples of seven crystals, within the doping that it covers, the model gave 0.3 to 1.4 times the measured Seebeck coefficients, and typically 0.8 times. It gave 1.2 to 6 times four measured power factors. Whether a crystal with so wide a gap can be doped that far isn't calculated. With a third as many wavevectors the power factor is 21% higher.", "With PBEsol's own bands (conductivity mass 0.29 mₑ) and electronic permittivity (3.7), the mobility would be about 1.3 times as high. With a third as many wavevectors for the carriers, the mobility is 14% higher, so a finer mesh would probably lower it further. That is for the mean. The coarser mesh gives 220 along a, 220 along b and 170 along c."]}, "run_times": {"this_property": ["ABINIT, PBEsol search for band valleys with its ground state (8 atoms): 6.8 min on 32 vCPUs (AMD EPYC).", "ABINIT, PBEsol DFPT electron–phonon coupling with its ground state and iterative Boltzmann mobilities, 2 runs (8 atoms, 45-point q-mesh, k-meshes up to 84×44×50 near the band edge): 1.8 to 2.5 h each on 60 vCPUs.", "Of the other, which is a whole calculation too, this record uses only the comparison on PBEsol's own bands."]}}